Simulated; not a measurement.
{"formula": "La2GaSn", "space_group": "Amm2", "property": "electric field gradients and quadrupole couplings", "method": {"name": "r²SCAN", "program": "dft", "known_error": "In our tests on 74 crystals, none a known magnet or with a U, 83 quadrupole couplings lay typically 10% from the measured ones, but small ones can be far off, and in four salts with nearly degenerate d orbitals Fe's Mössbauer splittings were mostly 1.6 to 3 times too large."}, "notes": ["The gradients are for atoms at rest. Vzz is the tensor's principal value of largest size. A coupling is the size of eQVzz/h, for the isotope's tabulated quadrupole moment Q (Stone, IAEA, INDC(NDS)-0833, 2021). A site's number counts its element's sites in the structure's order.", "Spin–orbit coupling is left out, which can move the gradients at and beside Sn. In our tests it moved some heavy elements' by next to nothing, and Bi's in Bi₂Se₃ by over half.", "The gradients are those of the magnetic state, whose order, uneven filling of the orbitals or slight distortion can give a site a gradient or an asymmetry that the structure's symmetry forbids. Where it makes a site's atoms differ, the largest is given. An NQR line leaves out the hyperfine field of that order, which would split it.", "The remaining notes are on the crystal's structure and ground state.", "r²SCAN can give a metal moments that are too large, or that the real one lacks, and can choose the wrong order."], "caution": "Some of these results are doubtful; see the notes after them.", "structure": {"cell": {"a": 4.358, "b": 4.716, "c": 11.815}, "sites": [["La", "2a", 0, 0, 0], ["La", "2b", 0.5, 0, 0.2829], ["Ga", "2a", 0, 0, 0.7219], ["Sn", "2b", 0.5, 0, 0.5725]], "relaxed_in": "r²SCAN", "starting_structure": "a calculated one, made by putting other elements into a structure from the Materials Project or the Crystallography Open Database and relaxing it with the learned potential PET-OMat"}, "values": {"sites": {"La1": {"Vzz_1e21_V_per_m2": -2.62, "asymmetry": 0.26, "isotope": "139La", "quadrupole_coupling_size_MHz": 13.1, "highest_NQR_line_MHz": 2.78}, "La2": {"Vzz_1e21_V_per_m2": -4.47, "asymmetry": 0.13, "isotope": "139La", "quadrupole_coupling_size_MHz": 22.3, "highest_NQR_line_MHz": 4.76}, "Ga": {"Vzz_1e21_V_per_m2": -5.65, "asymmetry": 0.72, "Vzz_axis": "along b", "isotope": "69Ga", "quadrupole_coupling_size_MHz": 23.4, "highest_NQR_line_MHz": 12.6}, "Sn": {"Vzz_1e21_V_per_m2": -10.1, "asymmetry": 0.75}}}, "ground_state": {"method": "r²SCAN", "program": "dft", "energy_above_hull_meV_per_atom": 29, "magnetic_order": "ferromagnetic", "kind_of_order_is_decided_in_this_method": false}, "notes_on_the_results": {"notes": ["By Löwdin's projections, Ga's p orbital along the axis of Vzz holds 0.91 electrons, and the two across it 0.73 each on average. These counts move charge from anions to cations, so they compare only between sites with like neighbours, and to about 0.03 electron. In our tests an imbalance of under 0.2 electron followed the gradient poorly.", "At La1, La2 and Sn, a coarser mesh of k-points may change the gradient by up to a quarter, or by 0.04 × 10²¹ V/m² where it is small.", "The remaining notes are on the crystal's structure and ground state.", "The magnetic order is undecided, since the lowest states are too close to rank with confidence."]}, "run_times": {"this_property": ["r²SCAN single point with electric field gradients, 2 runs (4 atoms, spin-polarised): 85 s (3,234 k-points) and 3.0 min (8,320 k-points) on 16 vCPUs (AMD EPYC).", "r²SCAN single point (4 atoms, 1,760 k-points, spin-polarised): 73 s on 16 vCPUs (AMD EPYC).", "Together these used 89 vCPU-minutes."]}}